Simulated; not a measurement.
{"formula": "MgInVO4", "space_group": "P4_122", "property": "electric field gradients and quadrupole couplings", "method": {"name": "r²SCAN+U (U = 1 eV on V)", "program": "dft", "known_error": "In our tests on 74 crystals, none a known magnet or with a U, 83 quadrupole couplings lay typically 10% from the measured ones, but small ones can be far off, and in four salts with nearly degenerate d orbitals Fe's Mössbauer splittings were mostly 1.6 to 3 times too large."}, "notes": ["The gradients are for atoms at rest. Vzz is the tensor's principal value of largest size. A coupling is the size of eQVzz/h, for the isotope's tabulated quadrupole moment Q (Stone, IAEA, INDC(NDS)-0833, 2021). A site's number counts its element's sites in the structure's order.", "Spin–orbit coupling is left out, which can move the gradients at and beside In. In our tests it moved some heavy elements' by next to nothing, and Bi's in Bi₂Se₃ by over half.", "The gradients are those of the magnetic state, whose order, uneven filling of the orbitals or slight distortion can give a site a gradient or an asymmetry that the structure's symmetry forbids. Where it makes a site's atoms differ, the largest is given. An NQR line leaves out the hyperfine field of that order, which would split it.", "The remaining notes are on the crystal's structure and ground state.", "In our tests on oxides, the gap in r²SCAN with a U missed measured ones by 0.5 eV on average, and was about as often too wide as too narrow.", "r²SCAN+U can choose the wrong magnetic order, or give one to a crystal that really has none."], "caution": "Some of these results are doubtful; see the notes after them.", "values": {"sites": {"Mg": {"Vzz_1e21_V_per_m2": -0.59, "asymmetry": 0.14, "isotope": "25Mg", "quadrupole_coupling_size_MHz": 2.85, "highest_NQR_line_MHz": 0.851}, "In": {"Vzz_1e21_V_per_m2": -2.19, "asymmetry": 0.88, "Vzz_axis": "at 34° to its shortest bond (to O)", "isotope": "115In", "quadrupole_coupling_size_MHz": 40.9, "highest_NQR_line_MHz": 6.37}, "V": {"Vzz_1e21_V_per_m2": -8.0, "asymmetry": 0.34, "isotope": "51V", "quadrupole_coupling_size_MHz": 10.1, "highest_NQR_line_MHz": 2.13}, "O1": {"Vzz_1e21_V_per_m2": 5.74, "asymmetry": 0.21, "isotope": "17O", "quadrupole_coupling_size_MHz": 3.55, "highest_NQR_line_MHz": 1.06}, "O2": {"Vzz_1e21_V_per_m2": 4.92, "asymmetry": 0.43, "isotope": "17O", "quadrupole_coupling_size_MHz": 3.04, "highest_NQR_line_MHz": 0.883}}}, "structure": {"cell": {"a": 6.079, "c": 8.731}, "sites": [["Mg", "4a", 0, 0.2499, 0], ["In", "4c", 0.2484, 0.2484, 0.375], ["V", "4b", 0.5, 0.2506, 0], ["O", "8d", 0.0281, 0.2583, 0.7604], ["O", "8d", 0.2572, 0.4765, 0.987]], "relaxed_in": "r²SCAN+U (U = 1 eV on V)", "starting_structure": "a calculated one from the Open Quantum Materials Database"}, "ground_state": {"method": "r²SCAN+U", "program": "dft", "energy_above_hull_meV_per_atom": 21, "magnetic_order": "antiferromagnetic"}, "notes_on_the_results": {"notes": ["By Löwdin's projections, In's p orbital along the axis of Vzz holds 0.41 electrons, and the two across it 0.41 each on average. These counts move charge from anions to cations, so they compare only between sites with like neighbours, and to about 0.03 electron. In our tests an imbalance of under 0.2 electron followed the gradient poorly.", "Where the asymmetry is near 1, Vzz's sign and axis say little.", "The remaining notes are on the crystal's structure and ground state.", "The electrons with a U may settle in several states, and this is the lowest that a search found in this cell."]}, "run_times": {"this_property": ["r²SCAN+U single point with electric field gradients (28 atoms, 108 k-points, spin-polarised): 51 s on 16 vCPUs (AMD EPYC).", "r²SCAN+U single point (28 atoms, 108 k-points, spin-polarised): 70 s on 16 vCPUs (AMD EPYC).", "Together these used 32 vCPU-minutes."]}}